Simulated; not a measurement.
{"formula": "RbInTe2", "space_group": "I4/mcm", "property": "large polarons", "method": {"name": "r²SCAN+rVV10, by Fröhlich's model and Feynman's solution of it, from the band masses, the Born charges and the vibrations at Γ, with the response to a field in r²SCAN", "program": "dft", "known_error": "In our tests on six simple semiconductors and halides, the electrons' coupling lay within 20% of the value that follows from measurements in five (listed by Devreese, arXiv:cond-mat/0004497) and was half of it in CuCl (whose measured phonon we took from memory), and holes, edges of d or f bands and compounds of Pb, Bi or Po weren't tested."}, "notes": ["Spin–orbit coupling is left out. Where an edge is made of the levels of In or Te, other than s levels, it can change that carrier's mass severalfold, and the other values change with the mass.", "Masses are in electron masses, at the polar phonons' energy from each band edge, and α is the Fröhlich coupling. The model leaves out short-range forces, which can trap a carrier whatever its α.", "Here k is in the reciprocal vectors of the cell that is given.", "The remaining notes are on the crystal's structure and ground state.", "The gap in r²SCAN+rVV10 is typically 20 to 30% too narrow, by our tests.", "With spin–orbit coupling a gap in r²SCAN+rVV10 is usually too narrow, so it needn't be nearer the real one than the gap without."], "caution": "Some of these results are doubtful; see the notes after them.", "structure": {"cell": {"a": 8.817, "c": 7.39}, "sites": [["Rb", "4a", 0, 0, 0.25], ["In", "4b", 0, 0.5, 0.25], ["Te", "8h", 0.1717, 0.6717, 0]], "relaxed_in": "r²SCAN+rVV10", "starting_structure": "a calculated one from the Materials Project"}, "values": {"electron_frohlich_coupling": 0.759, "electron_polaron_binding_meV": 14, "electron_polaron_mass_m_e": 0.35, "hole_frohlich_coupling": 1.24, "hole_polaron_binding_meV": 23, "hole_polaron_mass_m_e": 0.94, "mean_longitudinal_polar_phonon_meV": 18}, "ground_state": {"method": "r²SCAN+rVV10", "program": "dft", "energy_above_hull_meV_per_atom": 0, "magnetic_order": "none"}, "notes_on_the_results": {"notes": ["ε∞ is 6.42 and ε₀ is 9.44, and 1/ε∞ − 1/ε₀, as a mean over directions, is 0.0497. The longitudinal polar modes that screen most lie between 13 and 22 meV.", "Electrons, at the zone-boundary point k = (1, 0, 0): the conductivity mass is 0.30, and α uses ⟨√m⟩² = 0.30. Summed over the polar modes, α is 0.76, and with a mean phonon of 18 meV the length √(ħ/2mω) is 26.3 Å. The polaron is bound by 13.9 meV, and its mass is 0.35.", "Holes, at a point near k = (0.2, 0.2, 0): the conductivity mass is 0.72, and α uses ⟨√m⟩² = 0.82. Summed over the polar modes, α is 1.24, and with a mean phonon of 18 meV the length √(ħ/2mω) is 15.9 Å. The polaron is bound by 23.0 meV, and its mass is 0.94. With the band's anisotropy, the coupling is taken to add to the polaron's mass as α = 1.47 would in a round band. By direction and band, the masses run from about 0.37 to 1.9 or more, so one mass stands for them only roughly.", "With so narrow a calculated gap, ε∞ and a light band's mass can be far off, and the polarons' values with them."]}, "run_times": {"this_property": ["r²SCAN+rVV10 finite-difference Γ-point phonons with their ground state (8 atoms, 45 k-points): 18 s on 16 vCPUs (AMD EPYC).", "r²SCAN DFPT permittivity and Born charges with their ground state (8 atoms, 45 k-points, further k-points of its own for the field's response): 35 s on 4 vCPUs (AMD EPYC).", "r²SCAN+rVV10 single point with band energies, 3 runs (8 atoms, 32 k-points): from 9 s (bands at 12 k-points) to 16 s (bands at 49 k-points) on 4 vCPUs (AMD EPYC), summing to 36 s.", "r²SCAN+rVV10 single point with band energies (8 atoms, 32 k-points, bands at 92 k-points): 9 s on 16 vCPUs (AMD EPYC).", "Together these used 12 vCPU-minutes."]}}